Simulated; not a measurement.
{"formula": "B", "space_group": "R-3m", "property": "Seebeck coefficient against doping and temperature", "of": {"carriers": "electrons"}, "method": {"name": "Boltzmann equation at a constant relaxation time, on HSE06's bands with spin–orbit coupling, as our own script fitted them to its levels and r²SCAN's", "program": "The DFT code and BoltzTraP2 26.3.1", "known_error": "In our only tests with gaps over 1 eV in r²SCAN, on three oxides and TiCoSb, whose gaps reach 2.2 eV, it fell short of all 14 measured coefficients, typically by a third."}, "notes": ["BoltzTraP2 interpolated the bands from 495 k-points that symmetry leaves distinct, and misses further points near the edges by about 1 meV.", "Each mass is that of one parabolic band with as many electrons and the same conductivity or Seebeck coefficient.", "The values without an axis are for grains of all orientations side by side.", "While one sign of carrier conducts, the coefficient depends on how the relaxation time changes with energy, and not on its length. The second set of values has scattering in proportion to the density of states, which in doped crystals missed measurements by more, nearly always falling short, and sometimes had the wrong sign.", "Doping only moves the Fermi level in the static crystal's bands, which is crude at 10²¹ per cm³. Phonon drag and polarons are left out, and whether the crystal can be so doped or so heated isn't calculated.", "The remaining notes are on the crystal's structure and ground state.", "The gap in r²SCAN is typically 20 to 30% too narrow, by our tests."], "caution": "Some of these results are doubtful; see the notes after them.", "values": {"net_doping_per_cm3": [1e+18, 1e+19, 1e+20, 1e+21], "seebeck_coefficient_microvolt_per_K": {"300 K": [-645, -448, -258, -89], "600 K": [-733, -535, -338, -152], "900 K": [-781, -583, -385, -194]}, "seebeck_coefficient_with_scattering_by_density_of_states_microvolt_per_K": {"300 K": [-524, -330, -168, -67], "600 K": [-663, -466, -275, -110], "900 K": [-724, -526, -330, -147]}, "seebeck_coefficient_by_axis_microvolt_per_K": {"a": {"300 K": [-644, -447, -258, -88], "600 K": [-733, -535, -338, -152], "900 K": [-782, -583, -386, -194]}, "c": {"300 K": [-648, -450, -260, -92], "600 K": [-735, -537, -340, -152], "900 K": [-779, -581, -383, -190]}}, "conductivity_over_relaxation_time_1e18_per_ohm_m_s": {"300 K": [0.035, 0.35, 3.6, 36], "600 K": [0.035, 0.35, 3.5, 34], "900 K": [0.033, 0.33, 3.3, 32]}, "conductivity_over_relaxation_time_by_axis_1e18_per_ohm_m_s": {"a": {"300 K": [0.045, 0.45, 4.6, 45], "600 K": [0.044, 0.44, 4.4, 43], "900 K": [0.042, 0.42, 4.2, 40]}, "c": {"300 K": [0.016, 0.16, 1.6, 17], "600 K": [0.016, 0.16, 1.6, 16], "900 K": [0.015, 0.15, 1.5, 15]}}, "fermi_level_above_the_conduction_band_bottom_eV": {"300 K": [-0.11, -0.05, 0.02, 0.12], "600 K": [-0.29, -0.17, -0.05, 0.1], "900 K": [-0.5, -0.32, -0.14, 0.07]}, "conductivity_mass_in_electron_masses": {"300 K": [0.8, 0.79, 0.78, 0.79], "600 K": [0.8, 0.8, 0.8, 0.83], "900 K": [0.86, 0.86, 0.86, 0.89]}, "seebeck_mass_in_electron_masses": {"300 K": [3.2, 3.3, 3.4, 3.1], "600 K": [3.2, 3.2, 3.2, 3.1], "900 K": [3.1, 3.1, 3.1, 3.0]}, "highest_power_factor_over_relaxation_time_1e10_W_per_m_K2_s": {"300 K": 33, "600 K": 78, "900 K": 120}, "doping_at_that_power_factor_per_cm3": {"300 K": 4e+20, "600 K": 1e+21, "900 K": 1e+21}, "seebeck_coefficient_at_that_power_factor_microvolt_per_K": {"300 K": -149, "600 K": -152, "900 K": -194}, "gap_of_these_bands_eV": 2.1}, "structure": {"cell": {"a": 4.899, "c": 12.514}, "sites": [["B", "18h", 0.1185, 0.8815, 0.3914], ["B", "18h", 0.1371, 0.8629, 0.1424]], "relaxed_in": "r²SCAN", "starting_structure": "a measured one from the Crystallography Open Database"}, "ground_state": {"method": "r²SCAN", "program": "dft", "energy_above_hull_meV_per_atom": 0, "magnetic_order": "none"}, "notes_on_the_results": {"notes": ["The bands are r²SCAN's, corrected by a fit to HSE06's own levels at 61 k-points. Near the edges the fit misses a point that is left out of it by about 4 meV, on average.", "The bands have a gap of 2.10 eV, against a gap of 1.60 eV in r²SCAN with spin–orbit coupling.", "Within 0.3 eV of their bottom, the conduction bands have minima at Γ (one valley) and at a point near k = (0, 0.57, 0.4) (6 valleys, 0.04 eV higher). Here k is in the reciprocal axes of the conventional cell. Valleys with a barrier of under 15 meV between them count as one.", "The highest power factor is sought among the dopings of 10¹⁷ to 10²¹ per cm³ that give the coefficient the carriers' own sign, and leave the Fermi level within 0.5 eV of the gap. At 600 and 900 K it is still rising at one of those limits.", "The remaining notes are on the crystal's structure and ground state.", "Learned potentials relaxed some other structures of this formula and put them higher, and DFT didn't calculate them, so one may still be lower."]}, "run_times": {"this_property": ["r²SCAN+SOC single point with band energies, 5 runs (12 atoms, 5×5×5 k-mesh): from 5 s (bands at 23 k-points) to 24 s (bands at 259 k-points) on 16 vCPUs (AMD EPYC), summing to 68 s.", "r²SCAN+SOC single point with band energies (12 atoms, 5×5×5 k-mesh, bands at 13 k-points): 12 s on 4 vCPUs (Intel Xeon).", "Gaussian-process model of a hybrid's correction to the bands, 3 runs: 1 s each on 4 vCPUs (AMD EPYC), summing to 3 s.", "HSE06+SOC single point with band energies, 2 runs (12 atoms, 4×4×4 k-mesh, light settings): 2.4 min (bands at 20 k-points) and 9.4 min (bands at 28 k-points) on 16 vCPUs (AMD EPYC).", "BoltzTraP2, band interpolation and Boltzmann transport (12 atoms, 5 bands, 495 irreducible k-points): 25 s on 4 vCPUs (AMD EPYC).", "BoltzTraP2, band interpolation and search for valleys (12 atoms, 5 bands, 495 irreducible k-points): 21 s on 4 vCPUs (AMD EPYC).", "Together these used 3.5 vCPU-hours."]}}